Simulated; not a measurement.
{"material": "amorphous Sn₀.₆Al₀.₄O₁.₈ on GaN", "family": "amorphous insulators on GaN and silicon carbide", "design": {"channel": "GaN", "host": "Sn", "guest": "Al", "share": 0.4, "nitrogen": 0}, "what": "one cell of amorphous Sn₀.₆Al₀.₄O₁.₈", "formula": "Al16Sn24O72", "method": "Quenched from the melt with the learned potential PET-MAD, which also gave the vibrations, and relaxed with its cell in r²SCAN (our DFT code). The gap with vibrations is from one snapshot, so its difference from the gap at rest is noisy. A gap is at Γ. It passes over one filled level for every 20 anions, and up to as many empty ones that are spread over fewer than ten atoms. The optical permittivity is from r²SCAN in VASP.", "check_against_measurements": {"summary": "Barriers for holes were compared with 18 photoemission values from three groups, mostly of simple oxides on GaN. A change of insulator within one group's values was 0.63 eV off, against 1.03 eV for predicting no change, but among the metal oxides alone it was hardly better than predicting no change. Barriers for electrons failed the same check (1.6 eV off, no better than no change), and oxynitrides, the interface's own dipole and the other properties are unchecked.", "properties": {"barrier for holes": {"bar": "missed, with an error in a change of 0.63 eV, where 0.5 was allowed and predicting no change gives 1.03", "least_change_taken_as_resolved": "0.65 eV"}}, "failed": {"barrier for electrons": "an error in a change of 1.63 eV, against a bar of 0.50 and 1.60 for predicting no change"}}, "known_limit": "Against 12 measured cases on GaN and SiC, ten of this method's conduction edges were within about 0.8 eV, as often high as low. MgO's was about 3 eV too low, and that of an oxide of Al and Ti 1.5 eV too high. So a change in the barrier for electrons between insulators was no better than predicting none.", "caveats": ["By our own rule, a cell is partly crystallised if its cations' strongest Bragg peak is over half a perfect crystal's. Glassy ones have 0.15 to 0.4 of it, and some lie between.", "The hybrid's gaps of these glasses can miss those of real films by about 2 eV either way. Silica's is 9.9 eV against a measured 8.9 (Afanas'ev and Stesmans, 2000), and MgO's barriers on GaN are 2.3 eV for holes and 0.1 for electrons, against a measured 1.2 and 2.8 (Supardan and colleagues, 2019)."], "quench_ps": 14.4, "partly_crystallised": false, "density_g_cm3": 4.998, "optical_permittivity_zz": 3.493, "gap_ev": {"r2scan": 2.002, "hse06": 3.069, "dielectric_dependent_pbe0": 4.163, "dielectric_dependent_pbe0_with_vibrations": 4.017}, "cations": {"Al": {"anions_around": 4.75, "median_bond_angstrom": 1.834}, "Sn": {"anions_around": 5.458, "median_bond_angstrom": 2.057}}, "largest_force_left_ev_angstrom": 0.032, "structure_from_learned_potential": {"lattice_angstrom": [[11.382, 0.0, 0.0], [0.0, 11.382, 0.0], [0.0, 0.0, 11.382]], "sites_fractional": [["O", 0.9009, 0.022, 0.725], ["O", 0.6859, 0.9505, 0.6776], ["O", 0.1486, 0.4197, 0.9226], ["Sn", 0.8141, 0.8769, 0.3701], ["O", 0.5944, 0.1663, 0.7907], ["Sn", 0.8839, 0.4881, 0.6454], ["Sn", 0.234, 0.1672, 0.1752], ["O", 0.3351, 0.0358, 0.1177], ["Sn", 0.1817, 0.2446, 0.512], ["O", 0.1842, 0.8508, 0.7064], ["O", 0.072, 0.6139, 0.2659], ["O", 0.8748, 0.0254, 0.465], ["O", 0.8019, 0.7737, 0.7917], ["O", 0.7333, 0.1935, 0.589], ["O", 0.7972, 0.5464, 0.1879], ["Sn", 0.3622, 0.6972, 0.4839], ["Al", 0.3502, 0.9504, 0.9839], ["Sn", 0.5405, 0.4507, 0.8362], ["O", 0.9813, 0.9249, 0.9329], ["Sn", 0.9548, 0.1195, 0.2216], ["O", 0.9098, 0.7813, 0.1286], ["Al", 0.7295, 0.053, 0.1002], ["Al", 0.0892, 0.5361, 0.4204], ["Sn", 0.4491, 0.5751, 0.2519], ["O", 0.1633, 0.7989, 0.0524], ["O", 0.1342, 0.1449, 0.6769], ["O", 0.6301, 0.1784, 0.0834], ["O", 0.24, 0.6349, 0.9131], ["Al", 0.6282, 0.883, 0.5496], ["O", 0.1787, 0.6568, 0.4819], ["O", 0.0051, 0.2215, 0.5048], ["O", 0.5975, 0.2245, 0.3708], ["Al", 0.7306, 0.6759, 0.1501], ["O", 0.3637, 0.2216, 0.5438], ["O", 0.973, 0.6009, 0.547], ["O", 0.3937, 0.0256, 0.3491], ["Sn", 0.143, 0.8582, 0.8795], ["O", 0.2389, 0.2613, 0.0269], ["Al", 0.6978, 0.2631, 0.7148], ["O", 0.3238, 0.588, 0.1362], ["O", 0.8711, 0.1268, 0.0654], ["Al", 0.8299, 0.8742, 0.6701], ["O", 0.2955, 0.8574, 0.5181], ["O", 0.738, 0.9992, 0.9452], ["O", 0.4401, 0.0187, 0.7073], ["Sn", 0.731, 0.1323, 0.4324], ["Sn", 0.5307, 0.8274, 0.2004], ["Al", 0.2958, 0.7057, 0.0433], ["Al", 0.081, 0.3019, 0.0096], ["O", 0.9792, 0.8586, 0.6069], ["O", 0.5714, 0.6601, 0.1457], ["O", 0.3279, 0.8387, 0.8731], ["Sn", 0.0898, 0.719, 0.6244], ["O", 0.1465, 0.4137, 0.5041], ["Sn", 0.4318, 0.1931, 0.3706], ["Sn", 0.3738, 0.8537, 0.6964], ["O", 0.2611, 0.2395, 0.3393], ["O", 0.9393, 0.3748, 0.0437], ["O", 0.4523, 0.3668, 0.9738], ["O", 0.5523, 0.8318, 0.8385], ["O", 0.67, 0.4144, 0.972], ["O", 0.2246, 0.8122, 0.2806], ["O", 0.0704, 0.2445, 0.1617], ["O", 0.304, 0.238, 0.81], ["Sn", 0.008, 0.0472, 0.583], ["Al", 0.177, 0.1458, 0.826], ["O", 0.143, 0.5736, 0.7222], ["O", 0.8331, 0.4003, 0.5128], ["O", 0.216, 0.0206, 0.9074], ["O", 0.7061, 0.7883, 0.2592], ["O", 0.3945, 0.5417, 0.4151], ["Sn", 0.2404, 0.9494, 0.3776], ["O", 0.1535, 0.0583, 0.478], ["Al", 0.4877, 0.093, 0.1012], ["O", 0.5019, 0.8042, 0.5738], ["Sn", 0.4385, 0.1973, 0.7046], ["O", 0.9821, 0.842, 0.3519], ["O", 0.9968, 0.5978, 0.0129], ["Sn", 0.8316, 0.3911, 0.9059], ["O", 0.3534, 0.6767, 0.6673], ["O", 0.3636, 0.4622, 0.8056], ["O", 0.7474, 0.4182, 0.7424], ["O", 0.851, 0.2268, 0.3248], ["Sn", 0.9612, 0.5119, 0.1698], ["O", 0.7647, 0.8054, 0.5315], ["O", 0.1139, 0.0358, 0.2376], ["Al", 0.9264, 0.3262, 0.4198], ["O", 0.0316, 0.7213, 0.8341], ["Sn", 0.8976, 0.0818, 0.893], ["O", 0.8136, 0.2313, 0.8344], ["O", 0.046, 0.1904, 0.9015], ["O", 0.545, 0.3431, 0.6956], ["O", 0.5465, 0.4321, 0.2427], ["O", 0.4541, 0.7448, 0.3308], ["Sn", 0.5655, 0.3371, 0.1062], ["Al", 0.0864, 0.5646, 0.8798], ["Sn", 0.9037, 0.7579, 0.9533], ["Al", 0.3001, 0.3618, 0.9174], ["O", 0.4023, 0.8221, 0.076], ["Al", 0.2879, 0.589, 0.772], ["O", 0.4335, 0.2203, 0.1843], ["O", 0.9464, 0.4923, 0.8108], ["O", 0.4733, 0.042, 0.9523], ["O", 0.7367, 0.71, 0.9944], ["O", 0.809, 0.0136, 0.2393], ["Sn", 0.598, 0.9964, 0.8293], ["Al", 0.6619, 0.7278, 0.855], ["O", 0.5888, 0.9827, 0.1536], ["O", 0.5947, 0.604, 0.8047], ["Sn", 0.0674, 0.7846, 0.2108], ["O", 0.9976, 0.428, 0.3285], ["O", 0.651, 0.9723, 0.4225]]}, "structure_after_r2scan": {"lattice_angstrom": [[11.357, -0.024, -0.026], [-0.024, 11.696, 0.162], [-0.026, 0.162, 11.09]], "sites_fractional": [["O", 0.9057, 0.0224, 0.7233], ["O", 0.6891, 0.9523, 0.6759], ["O", 0.1477, 0.4207, 0.9228], ["Sn", 0.8181, 0.8804, 0.3685], ["O", 0.5984, 0.1571, 0.7847], ["Sn", 0.8853, 0.4859, 0.6414], ["Sn", 0.2346, 0.1664, 0.178], ["O", 0.3314, 0.0385, 0.1152], ["Sn", 0.1822, 0.2489, 0.5132], ["O", 0.1846, 0.8503, 0.7025], ["O", 0.07, 0.6139, 0.2702], ["O", 0.8771, 0.0266, 0.4613], ["O", 0.8, 0.7752, 0.7898], ["O", 0.7455, 0.195, 0.5898], ["O", 0.7971, 0.5487, 0.1958], ["Sn", 0.3594, 0.6976, 0.4824], ["Al", 0.3474, 0.9518, 0.9848], ["Sn", 0.5396, 0.45, 0.8322], ["O", 0.9781, 0.9237, 0.9328], ["Sn", 0.9549, 0.1211, 0.2272], ["O", 0.9093, 0.7711, 0.1308], ["Al", 0.7285, 0.0553, 0.1002], ["Al", 0.0881, 0.5357, 0.4248], ["Sn", 0.4529, 0.5768, 0.2531], ["O", 0.1622, 0.7972, 0.0506], ["O", 0.123, 0.161, 0.6763], ["O", 0.6276, 0.1771, 0.0845], ["O", 0.24, 0.632, 0.9126], ["Al", 0.6286, 0.8848, 0.5481], ["O", 0.1774, 0.6561, 0.4834], ["O", 0.0145, 0.2106, 0.4711], ["O", 0.5947, 0.2241, 0.3775], ["Al", 0.7368, 0.6788, 0.1554], ["O", 0.3637, 0.2224, 0.5486], ["O", 0.9698, 0.6021, 0.5418], ["O", 0.3872, 0.0315, 0.3512], ["Sn", 0.1386, 0.8621, 0.876], ["O", 0.2365, 0.2612, 0.0266], ["Al", 0.698, 0.2624, 0.7136], ["O", 0.3275, 0.5982, 0.1359], ["O", 0.8704, 0.13, 0.0649], ["Al", 0.8317, 0.8772, 0.6688], ["O", 0.2993, 0.8539, 0.5162], ["O", 0.7384, 0.0007, 0.9456], ["O", 0.4376, 0.0155, 0.7069], ["Sn", 0.7302, 0.1312, 0.4342], ["Sn", 0.5356, 0.8262, 0.2006], ["Al", 0.2994, 0.7126, 0.0357], ["Al", 0.0791, 0.3034, 0.0118], ["O", 0.9794, 0.8605, 0.6063], ["O", 0.5764, 0.6626, 0.1495], ["O", 0.3232, 0.8375, 0.8794], ["Sn", 0.0856, 0.7212, 0.6235], ["O", 0.1423, 0.4129, 0.512], ["Sn", 0.4295, 0.1918, 0.3754], ["Sn", 0.3753, 0.8513, 0.6967], ["O", 0.2612, 0.2441, 0.3404], ["O", 0.9388, 0.3759, 0.047], ["O", 0.4502, 0.3655, 0.973], ["O", 0.5511, 0.8289, 0.8385], ["O", 0.669, 0.4098, 0.9737], ["O", 0.2258, 0.8156, 0.2821], ["O", 0.07, 0.2421, 0.166], ["O", 0.3033, 0.238, 0.8101], ["Sn", 0.0118, 0.0484, 0.5786], ["Al", 0.1747, 0.1501, 0.8274], ["O", 0.1391, 0.5761, 0.7206], ["O", 0.8438, 0.3934, 0.511], ["O", 0.2144, 0.02, 0.8994], ["O", 0.7098, 0.791, 0.2607], ["O", 0.3937, 0.5451, 0.4195], ["Sn", 0.2364, 0.9497, 0.3783], ["O", 0.1665, 0.052, 0.4945], ["Al", 0.4865, 0.0903, 0.1024], ["O", 0.5053, 0.8062, 0.5785], ["Sn", 0.4392, 0.1913, 0.7109], ["O", 0.9866, 0.8463, 0.3516], ["O", 0.9951, 0.5976, 0.0115], ["Sn", 0.8298, 0.3878, 0.9062], ["O", 0.3546, 0.6784, 0.6696], ["O", 0.3616, 0.4614, 0.799], ["O", 0.7455, 0.4167, 0.7374], ["O", 0.8418, 0.2272, 0.3178], ["Sn", 0.9599, 0.5139, 0.1698], ["O", 0.7652, 0.8103, 0.5305], ["O", 0.1155, 0.0396, 0.2449], ["Al", 0.9266, 0.3221, 0.4092], ["O", 0.0315, 0.7233, 0.8312], ["Sn", 0.8978, 0.0835, 0.8924], ["O", 0.8137, 0.2329, 0.8346], ["O", 0.0455, 0.1911, 0.9055], ["O", 0.5446, 0.3368, 0.7005], ["O", 0.5357, 0.429, 0.2422], ["O", 0.4607, 0.7433, 0.3353], ["Sn", 0.5626, 0.3318, 0.1095], ["Al", 0.0861, 0.5649, 0.8808], ["Sn", 0.9029, 0.7576, 0.9509], ["Al", 0.2985, 0.3614, 0.9145], ["O", 0.4028, 0.8275, 0.0804], ["Al", 0.2856, 0.5867, 0.7702], ["O", 0.4325, 0.2151, 0.1842], ["O", 0.9441, 0.492, 0.8111], ["O", 0.4735, 0.0386, 0.9505], ["O", 0.737, 0.7083, 0.9946], ["O", 0.8134, 0.011, 0.2363], ["Sn", 0.5979, 0.9907, 0.8277], ["Al", 0.6596, 0.7249, 0.8532], ["O", 0.589, 0.9826, 0.1561], ["O", 0.5938, 0.602, 0.8062], ["Sn", 0.0695, 0.7792, 0.2137], ["O", 0.0022, 0.4262, 0.324], ["O", 0.6505, 0.9771, 0.4205]]}, "run_times": ["r²SCAN and HSE06 on the channel's crystal in our DFT code (4 atoms): 11 s on 16 vCPUs (Intel Xeon).", "melt, quench and vibrations of the glass with PET-MAD, 6 runs (112 atoms): 1,920 to 2,768 s each on 4 vCPUs (AMD EPYC).", "r²SCAN relaxation of the glass in our DFT code, 6 runs (112 atoms): 139 to 294 s each on 16 vCPUs (AMD EPYC, Intel Xeon).", "levels of the glass in our DFT code, once with HSE06 and twice with dielectric-dependent PBE0, 6 runs (112 atoms): 239 to 422 s each on 16 vCPUs (AMD EPYC, Intel Xeon).", "melt and quench of the insulator on the channel with PET-MAD, 10 runs (303 atoms): 1,075 to 1,761 s each on 16 vCPUs (AMD EPYC).", "r²SCAN relaxation of the stack in our DFT code, 10 runs (393 atoms): 393 to 1,209 s each on 16 vCPUs (Intel Xeon)."]}